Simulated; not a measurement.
{"formula": "HfZrNi2Pd2In2", "space_group": "P-4m2", "property": "electric field gradients and quadrupole couplings", "method": {"name": "r²SCAN", "program": "our DFT code", "known_error": "In our tests on 74 crystals, 83 quadrupole couplings of various elements lay typically 10% from the measured ones, and within 25% four times in five, though small ones can be far off."}, "notes": ["The gradients are for atoms at rest. Vzz is the tensor's principal value of largest size. A coupling is the size of eQVzz/h, for the isotope's tabulated quadrupole moment Q (Stone, IAEA, INDC(NDS)-0833, 2021). A site's number counts its element's sites in the structure's order.", "Spin–orbit coupling is left out, which can move the gradients at and beside Hf and In. In our tests it moved some heavy elements' by next to nothing, and Bi's in Bi₂Se₃ by over half.", "The gradient at Pd is what is left of large parts that cancel. In our repeats of gradients over 0.3 × 10²¹ V/m² that passed our other checks, our DFT code's and VASP's sizes differed by over a quarter at 3 of 36 sites of Pd and 12 of 55 of Pt.", "The gradient at Ni is less sure than the known error says. In our repeats of gradients over 0.3 × 10²¹ V/m² that passed our other checks, our DFT code's and VASP's sizes differed by over a quarter at 17 of 48 sites of Ni and 12 of 44 of Ir, against 4% of all others."], "caution": "Some of these results are doubtful; see the notes after them.", "structure": {"cell": {"a": 4.53, "c": 6.456}, "sites": [["Hf", "1a", 0, 0, 0], ["Zr", "1c", 0.5, 0.5, 0.5], ["Ni", "2g", 0, 0.5, 0.2462], ["Pd", "2g", 0, 0.5, 0.754], ["In", "1b", 0.5, 0.5, 0], ["In", "1d", 0, 0, 0.5]], "relaxed_in": "r²SCAN", "starting_structure": "a calculated one from the Open Quantum Materials Database"}, "values": {"sites": {"Hf": {"Vzz_1e21_V_per_m2": 1.39, "asymmetry": 0.0, "isotope": "177Hf", "quadrupole_coupling_size_MHz": 113, "highest_NQR_line_MHz": 24.2}, "Zr": {"Vzz_1e21_V_per_m2": -0.06, "asymmetry": 0.0, "isotope": "91Zr", "quadrupole_coupling_size_MHz": 0.262, "highest_NQR_line_MHz": 0.079}, "Ni": {"Vzz_1e21_V_per_m2": -0.05, "asymmetry": 0.6, "isotope": "61Ni", "quadrupole_coupling_size_MHz": 0.207, "highest_NQR_line_MHz": 0.109}, "Pd": {"Vzz_1e21_V_per_m2": -0.25, "asymmetry": 0.78, "isotope": "105Pd", "quadrupole_coupling_size_MHz": 3.96, "highest_NQR_line_MHz": 1.09}, "In1": {"Vzz_1e21_V_per_m2": -0.48, "asymmetry": 0.0, "Vzz_axis": "along c", "isotope": "115In", "quadrupole_coupling_size_MHz": 8.91, "highest_NQR_line_MHz": 1.48}, "In2": {"Vzz_1e21_V_per_m2": 1.18, "asymmetry": 0.0, "Vzz_axis": "along c", "isotope": "115In", "quadrupole_coupling_size_MHz": 22.0, "highest_NQR_line_MHz": 3.66}}}, "ground_state": {"method": "r²SCAN", "program": "our DFT code", "energy_above_hull_meV_per_atom": 54, "magnetic_order": "none"}, "notes_on_the_results": {"notes": ["By Löwdin's projections, In1's p orbital along the axis of Vzz holds 0.90 electrons, and the two across it 0.90 each on average; In2's p orbital along the axis of Vzz holds 0.90 electrons, and the two across it 0.90 each on average. These counts move charge from anions to cations, so they compare only between sites with like neighbours, and to about 0.03 electron. In our tests an imbalance of under 0.2 electron followed the gradient poorly.", "At Hf, Zr, Ni and Pd, a coarser mesh of k-points may change the gradient by up to a quarter, or by 0.04 × 10²¹ V/m² where it is small."]}, "run_times": {"this_property": ["Our DFT code, r²SCAN single point with electric field gradients (8 atoms, 2,916 k-points): 34 s on 16 vCPUs (AMD EPYC).", "Our DFT code, r²SCAN single point with electric field gradients (8 atoms, 1,372 k-points): 59 s on 4 vCPUs (AMD EPYC).", "Our DFT code, r²SCAN single point (8 atoms, 640 k-points): 47 s on 4 vCPUs (AMD EPYC).", "Together these used 16 vCPU-minutes."]}}